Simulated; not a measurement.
{"conductor": "CoSi (B20)", "space_group": "P2_13 (198)", "shape": "a free-standing (100) film with both faces ending in Co and Si that, as cut, lies 0.87 Å above the next layer, of Co and Si", "atoms_in_the_bare_cut's_repeat": "Co10Si10", "cover_on_the_upper_face": "N", "nominal_thickness_nm_at_r²SCAN's_lattice": 1.1, "series": ["The (100) films of CoSi (B20) with both faces ending in Co and Si that, as cut, lies 0.87 Å above the next layer, of Co and Si, with N on the upper face", "Covers on the 1.10 nm (100) film of CoSi (B20) with both faces ending in Co and Si that, as cut, lies 0.87 Å above the next layer, of Co and Si"], "about": "The ballistic conductance counts the channels that are open along the current, with the atoms at rest. It's the most that this perfect periodic structure could pass, with ideal contacts, and isn't a resistivity: a real line conducts far less once it's longer than a mean free path, and roughness can scatter its surface's states most.", "method": "Plane-wave PAW DFT in VASP, in r²SCAN, PBEsol and RPBE, at 450 eV, with the datasets N, Si and Co, about 13 Å of vacuum and no dipole correction. The structure is r²SCAN's, and in PBEsol and RPBE it's scaled evenly to that method's own bulk volume, without being relaxed again. The self-consistent run, which gives the work function, has a Gaussian smearing of 0.06 eV, and k-points that span 60 Å or more. In its fixed potential we took the bands and their slopes at 392 k-points in r²SCAN. Our own script then continued each level linearly across its cell of that mesh, found the chemical potential at 300 K, and averaged the number of open channels over the electrons' energies. The bulk's values are calculated likewise, along the same direction. The nominal thickness is that of a layer that holds the conductor's atoms at the bulk's mean volume for an atom. The adsorption energy is over the bare film and half of a molecule of N2, at 0 K and with no zero-point energy, so a negative one binds. 1 fΩ m² is 10⁻¹⁵ Ω m², and one quantum is 77.5 µS.", "structure_found_by": "It's a flat cut through the crystal. It keeps r²SCAN's bulk lattice along its plane, in the shortest repeat. PBEsol relaxed all its atoms, both as cut and from a shaken start with no symmetry. The shaken one ended no lower, to within 7 meV, so r²SCAN then relaxed the other. Longer repeats and other packings weren't searched, so it needn't be the lowest form, and a real film might reconstruct or break up. One N atom in each repeat was then set on the upper face at 7 places in turn, and the whole film was shaken and relaxed in PBEsol. Those ended up to 0.59 eV apart, and r²SCAN relaxed the lowest, in any symmetry that it nearly had and that cost it no energy. It did the same for the next that was over 0.02 eV higher, and this is the lower of the two. The last of those places is where it had ended on a film of another thickness. Other coverages and orders weren't tried. The cover has one atom in each repeat of the bare film, or 5.2 per nm². It's perfectly ordered, so it changes the bands but scatters nothing. Its atoms lie 4.4 Å apart, in rows that are 4.4 Å apart and run at 0° to [010] and 90° to [001]. r²SCAN's relaxation has 0.1 eV of smearing, and k-points that span 40 Å or more. With those it also tried a start with parallel moments and one with mixed signs. The cell is 0.165 eV lower with moments, so it was relaxed again with them, and the other methods start from those. Each method's final run also started from larger moments, whose state is taken, with no further relaxation, if it's over 3 meV lower. Another magnetic order may be lower still. The bare film, with which it's compared, is magnetic.", "tests": "Our sums gave free electrons' exact conductance within 1% in one, two and three dimensions, but they can miscount at a node or a small gap, usually upwards, unless the mesh there is very fine. Several metals' bulk conductances are within about 1% of those that a second code, our DFT code, gave by another method, and CoSi's and CuAl2's within 3%. A finer mesh moved most tested bulks' by at most about 1%. In seven films, of Cu, Ru, Mo, NiAl, MoP, CoSi and NbAs, a cutoff of 600 eV, 5 Å more vacuum, denser k-points or a finer mesh for the bands moved r²SCAN's conductance by at most 1.1%, its excess energy by 0.4% and its work function by 0.03 eV (0.7%). ", "lab_check": "The conductance hasn't been checked against measurements. The work functions missed our check, on 24 clean faces of ten elements, in films of 1.5 nm or more, against Derry, Kern and Worth's recommended values (as arXiv:1902.07811 quotes them). On average r²SCAN's were 0.28 eV (5.9%) off, PBEsol's 0.20 eV (4.2%) and RPBE's 0.41 eV (8.7%), mostly too low, where our mark was 5%. Their changes between faces were 38 to 43% off, against a mark of 35%, though about 89% had the right sign.", "doubts": ["Some of these results are doubtful; see the notes after them."], "results": {"r²SCAN": {"ballistic_conductance_along": {"[010]": {"in_quanta_of_2e2_over_h_per_nm_of_width": 3.42, "per_area_of_the_cross_section_per_fOhm_m2": 0.242, "the_bulk's_per_fOhm_m2": 0.0657, "over_the_bulk's": 3.68, "over_the_bare_film's": 0.952, "quanta_with_the_chemical_potential_shifted_by_eV": {"-0.2": 2.9, "-0.1": 2.85, "+0.1": 3.98, "+0.2": 3.62}, "percent_in_the_up_spin": 76, "conductivity_over_the_bulk's_if_all_states_had_one_lifetime": 4.63}, "[001]": {"in_quanta_of_2e2_over_h_per_nm_of_width": 2.35, "per_area_of_the_cross_section_per_fOhm_m2": 0.166, "the_bulk's_per_fOhm_m2": 0.0657, "over_the_bulk's": 2.52, "over_the_bare_film's": 1.01, "quanta_with_the_chemical_potential_shifted_by_eV": {"-0.2": 2.36, "-0.1": 2.03, "+0.1": 2.79, "+0.2": 2.94}, "percent_in_the_up_spin": 79, "conductivity_over_the_bulk's_if_all_states_had_one_lifetime": 2.51}}, "density_of_states_at_the_chemical_potential_per_eV_and_atom_of_the_conductor": 0.319, "the_bulk's_density_of_states": 0.141, "mean_of_the_two_faces'_work_functions_eV": 4.76, "adsorption_energy_eV_per_atom": -0.02, "moments_in_the_atoms'_spheres_muB": {"least": -0.3, "most": 0.85, "sum": 3.42}}, "PBEsol": {"lengths_scaled_by": 1.0007, "ballistic_conductance_along": {"[010]": {"in_quanta_of_2e2_over_h_per_nm_of_width": 3.84, "per_area_of_the_cross_section_per_fOhm_m2": 0.271, "the_bulk's_per_fOhm_m2": 0.0757, "over_the_bulk's": 3.58, "over_the_bare_film's": 0.763, "quanta_with_the_chemical_potential_shifted_by_eV": {"-0.2": 3.23, "-0.1": 3.03, "+0.1": 3.19, "+0.2": 3.29}, "percent_in_the_up_spin": 49, "conductivity_over_the_bulk's_if_all_states_had_one_lifetime": 2.6}, "[001]": {"in_quanta_of_2e2_over_h_per_nm_of_width": 3.22, "per_area_of_the_cross_section_per_fOhm_m2": 0.228, "the_bulk's_per_fOhm_m2": 0.0757, "over_the_bulk's": 3.01, "over_the_bare_film's": 0.675, "quanta_with_the_chemical_potential_shifted_by_eV": {"-0.2": 3.44, "-0.1": 2.65, "+0.1": 2.99, "+0.2": 2.46}, "percent_in_the_up_spin": 49, "conductivity_over_the_bulk's_if_all_states_had_one_lifetime": 2.03}}, "density_of_states_at_the_chemical_potential_per_eV_and_atom_of_the_conductor": 0.611, "the_bulk's_density_of_states": 0.159, "mean_of_the_two_faces'_work_functions_eV": 4.84, "adsorption_energy_eV_per_atom": 0.04, "moments_in_the_atoms'_spheres_muB": {"least": -0.05, "most": 0.34, "sum": 0.37}}, "RPBE": {"lengths_scaled_by": 1.0161, "ballistic_conductance_along": {"[010]": {"in_quanta_of_2e2_over_h_per_nm_of_width": 3.17, "per_area_of_the_cross_section_per_fOhm_m2": 0.22, "the_bulk's_per_fOhm_m2": 0.0754, "over_the_bulk's": 2.93, "over_the_bare_film's": 0.759, "quanta_with_the_chemical_potential_shifted_by_eV": {"-0.2": 3.16, "-0.1": 3.14, "+0.1": 3.42, "+0.2": 3.52}, "percent_in_the_up_spin": 52, "conductivity_over_the_bulk's_if_all_states_had_one_lifetime": 2.33}, "[001]": {"in_quanta_of_2e2_over_h_per_nm_of_width": 2.68, "per_area_of_the_cross_section_per_fOhm_m2": 0.186, "the_bulk's_per_fOhm_m2": 0.0754, "over_the_bulk's": 2.47, "over_the_bare_film's": 0.67, "quanta_with_the_chemical_potential_shifted_by_eV": {"-0.2": 3.22, "-0.1": 2.68, "+0.1": 2.69, "+0.2": 3.05}, "percent_in_the_up_spin": 53, "conductivity_over_the_bulk's_if_all_states_had_one_lifetime": 1.84}}, "density_of_states_at_the_chemical_potential_per_eV_and_atom_of_the_conductor": 0.56, "the_bulk's_density_of_states": 0.172, "mean_of_the_two_faces'_work_functions_eV": 4.66, "adsorption_energy_eV_per_atom": 0.42, "moments_in_the_atoms'_spheres_muB": {"least": -0.1, "most": 0.53, "sum": 1.12}}, "PBEsol+SOC": {"no_result": "It's magnetic in PBEsol, and we added spin–orbit coupling only where there are no moments."}}, "agreement_on_the_conductance_per_area": {"[010]": {"range_across_methods_as_percent_of_their_mean": 21, "it_is": "above the bulk's in every method"}, "[001]": {"range_across_methods_as_percent_of_their_mean": 32, "it_is": "above the bulk's in every method"}}, "inside_the_film": {"about": "In r²SCAN. The shares of the conductance along [010] weigh each state by its projections on the atoms' spheres, which favour d orbitals.", "layers": 20, "spacings_of_the_top_layers_in_the_bulk_and_here_A": [[0.047, -0.113], [0.821, 0.784], [0.047, 0.182]], "the_cover": {"atoms_per_nm2": 5.2, "height_over_the_conductor's_highest_atom_A": 0.51, "bonds_within_1.25_times_its_shortest_A": {"Si": [1.7, 1.77], "Co": [2.07]}, "percent_of_the_conductance": 2.7}, "percent_of_the_conductance_by_layer_from_the_top": [["Co", 8.0], ["Si", 1.7], ["Si", 1.0], ["Co", 11.5], ["Co", 6.5], ["Si", 0.9], ["Si", 0.8], ["Co", 8.0], ["Co", 8.9], ["Si", 0.5], ["Si", 0.5], ["Co", 6.7], ["Co", 7.4], ["Si", 0.7], ["Si", 0.6], ["Co", 7.0], ["Co", 14.4], ["Si", 1.9], ["Si", 1.5], ["Co", 8.9]]}, "structure_in_r²SCAN": {"repeat_A": [[4.3833, 0.0, 0.0], [0.0, 4.3833, 0.0]], "currents'_directions": {"[010]": [1.0, 0.0, 0.0], "[001]": [0.0, 1.0, 0.0]}, "atoms_A": [["Co", 5.035, 4.978, 7.601], ["Si", 5.867, 2.797, 7.575], ["Si", 7.229, 5.049, 8.173], ["Co", 3.711, 2.812, 8.455], ["Co", 5.955, 3.752, 9.72], ["Si", 5.067, 5.896, 9.73], ["Si", 3.704, 3.724, 10.545], ["Co", 7.188, 5.963, 10.611], ["Co", 5.032, 5.036, 11.882], ["Si", 5.894, 2.896, 11.953], ["Si", 7.268, 5.088, 12.75], ["Co", 3.75, 2.856, 12.806], ["Co", 5.945, 3.781, 14.103], ["Si", 5.07, 5.915, 14.117], ["Si", 3.689, 3.73, 14.949], ["Co", 7.198, 5.965, 15.0], ["Co", 5.015, 5.035, 16.265], ["Si", 5.815, 2.828, 16.446], ["Si", 7.378, 5.19, 17.23], ["Co", 3.674, 2.85, 17.117], ["N", 2.003, -0.483, 17.738]], "their_moments_muB": [0.84, -0.03, -0.01, 0.26, 0.46, -0.01, -0.02, 0.31, -0.04, 0.0, 0.0, -0.3, 0.03, -0.02, 0.0, 0.45, 0.64, -0.02, -0.04, 0.85, 0.0]}, "notes_on_the_results": {"doubts": ["It has moments in r²SCAN, unlike the bulk in these runs. r²SCAN tends to overestimate a metal's moments, so they may be too large or spurious.", "The methods differ by over half on the largest moment, which is part of their spread."]}, "run_times": ["r²SCAN relaxation of a bulk crystal, in VASP, 2 runs (8 atoms): 38 to 70 s each on 16 vCPUs (AMD EPYC).", "r²SCAN bands of a bulk crystal, in VASP (8 atoms): 986 s on 32 vCPUs (Intel Xeon).", "PBEsol relaxation of a bulk crystal, in VASP, 2 runs (8 atoms): 15 to 37 s each on 16 vCPUs (AMD EPYC).", "PBEsol bands of a bulk crystal, in VASP (8 atoms): 560 s on 32 vCPUs (AMD EPYC).", "RPBE relaxation of a bulk crystal, in VASP, 2 runs (8 atoms): 25 to 71 s each on 16 vCPUs (AMD EPYC).", "RPBE bands of a bulk crystal, in VASP (8 atoms): 476 s on 32 vCPUs (Intel Xeon).", "PBEsol bands with spin–orbit coupling of a bulk crystal, in VASP (8 atoms): 2,521 s on 32 vCPUs (AMD EPYC).", "PBEsol relaxation of a film, in VASP, 11 runs (20 to 21 atoms): 245 to 3,846 s each on 16 vCPUs (AMD EPYC, Intel Xeon).", "r²SCAN relaxation of a film, in VASP, 6 runs (20 to 21 atoms): 702 to 3,514 s each on 16 vCPUs (AMD EPYC, Intel Xeon).", "r²SCAN single point of a film, in VASP, 9 runs (20 to 21 atoms): 1,534 to 4,409 s each on 16 vCPUs (AMD EPYC, Intel Xeon).", "r²SCAN relaxation of a film, in VASP, which ended unfinished, 6 runs (20 to 21 atoms): 2,350 to 9,869 s each on 16 vCPUs (AMD EPYC, Intel Xeon).", "r²SCAN bands of a film, in VASP, 2 runs (20 to 21 atoms): 8,274 to 16,966 s each on 16 vCPUs (AMD EPYC).", "r²SCAN single point of a bulk crystal, in VASP (8 atoms): 175 s on 16 vCPUs (AMD EPYC).", "PBEsol bands of a film, in VASP, 2 runs (20 to 21 atoms): 2,945 to 5,587 s each on 16 vCPUs (AMD EPYC, Intel Xeon).", "PBEsol single point of a film, in VASP, 3 runs (20 to 21 atoms): 901 to 3,574 s each on 16 vCPUs (AMD EPYC, Intel Xeon).", "PBEsol single point of a bulk crystal, in VASP (8 atoms): 135 s on 16 vCPUs (Intel Xeon).", "RPBE bands of a film, in VASP, 2 runs (20 to 21 atoms): 3,119 to 5,857 s each on 16 vCPUs (AMD EPYC, Intel Xeon).", "RPBE single point of a film, in VASP, 3 runs (20 to 21 atoms): 784 to 3,750 s each on 16 vCPUs (AMD EPYC).", "RPBE single point of a bulk crystal, in VASP (8 atoms): 84 s on 16 vCPUs (AMD EPYC).", "PBEsol bands with spin–orbit coupling of a film, in VASP (20 atoms): 4,112 s on 16 vCPUs (AMD EPYC).", "PBEsol relaxation of a film, in VASP, which ended unfinished, 3 runs (21 atoms): 3,065 to 3,367 s each on 16 vCPUs (AMD EPYC).", "r²SCAN relaxation of a molecule, in VASP, 2 runs (2 atoms): 21 to 35 s each on 16 vCPUs (AMD EPYC).", "r²SCAN single point of a molecule, in VASP (2 atoms): 20 s on 16 vCPUs (AMD EPYC).", "PBEsol relaxation of a molecule, in VASP, 2 runs (2 atoms): 8 to 25 s each on 16 vCPUs (AMD EPYC, Intel Xeon).", "PBEsol single point of a molecule, in VASP (2 atoms): 11 s on 16 vCPUs (AMD EPYC).", "RPBE relaxation of a molecule, in VASP, 2 runs (2 atoms): 7 to 18 s each on 16 vCPUs (AMD EPYC, Intel Xeon).", "RPBE single point of a molecule, in VASP (2 atoms): 19 s on 16 vCPUs (AMD EPYC)."]}